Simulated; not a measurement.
{"film": "amorphous In–Zn oxide (In:Zn = 1:3)", "defect": "an oxygen vacancy", "method": "Plane-wave PAW DFT in VASP 6.6.1, with the potentials In_d, Ga_d_GW, Zn, O and H, at 450 eV, in a periodic amorphous cell of about 72 metal atoms, made self-consistent at the one k-point (¼, ¼, ¼). Each run begins with a rough one in PBEsol, which in a charged cell gives a BRMIX warning, as it starts from neutral atoms. Every run is a single point at a structure that r²SCAN relaxed in our DFT code, in a cell that a learned potential had quenched. A defect's structure is a minimum from a search about one site. It needn't be the lowest there, nor its charge the stable one. The cell has one defect for about 100 O, and a uniform background cancels any charge. Its O are matched to the perfect film's by the least movement, which also names any vacant site, and a distance from the defect is from the nearest of that site and its H. r²SCAN and LAK are meta-GGAs, and HSE06 is a screened hybrid. A shift is a core electron's binding energy, as XPS sees it, less its element's mean in the perfect cell. An initial-state shift has no hole, and is that of the depth of r²SCAN's 1s level, for the metals too. A shift with the hole comes from the cost in total energy of taking an electron from one atom's O 1s, In 3d, Ga 2p or Zn 2p shell and out of the cell, while the valence electrons relax, without spin, and the atoms and the other core electrons are held. That cost less the 1s level's depth is set against its mean over eight O, or two atoms of that metal, drawn at random from the perfect cell, and the difference is added to the initial-state shift. A defect's cell is aligned with the perfect one on the levels of the half of the atoms that lie furthest from the defect. The atoms described are any hydroxyl's O, the nearest metal to any H on metal and, where electrons are trapped, the nearby metal or pair of metals whose spheres gain most s electrons in r²SCAN. Beside an H, those must also match the metals that hold the electrons in our DFT code. If that leaves no O or no metal, the most changed one is added, which is that within 4 Å whose 1s level the defect moves most, up or down. In, Ga and Zn count as bonded to O within 2.65, 2.35 and 2.5 Å, and to H within 2.45, 2.2 and 2.25, and H to O within 1.3.", "film's_making": "The film is modelled by 7 cubic, periodic and stoichiometric cells of 153 atoms, with no surface and no hydrogen of their own. A learned potential cooled each from a melt, at 30 K/ps from 1,900 to 700 K, at no pressure. Most compositions were cooled more slowly, but those like this one then tend to crystallise. 3 more of this film's cells were dropped for beginning to crystallise. r²SCAN relaxed the cells to zero pressure, though a cube keeps a shear stress of about 1 GPa, and aged them: it put a vacancy (neutral, and +2) or a proton at each O, or a hydride beside each metal atom, relaxed, undid that and relaxed again, and kept any form that was over 0.04 eV lower with no O–O or metal–metal bond. A wider search can still find lower ones. A sputtered or ALD film isn't made so, and its structure may differ.", "known_errors": "An initial-state shift can have the wrong sign beside a defect: in our first 450 or so defects, r²SCAN's hole added 0.4 to 1.0 eV at a hydroxyl, and took 0.3 to 1.0 eV from a metal with trapped electrons, 0.2 ± 0.1 from a hydride's metal and 0.1 ± 0.2 from an O beside a vacancy. Beside a charged defect that was alone, with no free carriers, the shifts would be roughly 0.2 eV higher for each positive charge and lower for each negative one, which can be 100% of them, and that isn't added. The few drawn atoms leave the zero of the shifts with a hole unsure by about 0.04 eV, or 8% of a shift of 0.5 eV. In five defects' cells, a cutoff of 600 eV or four k-points moved r²SCAN's shifts by at most 0.01 eV, or 2% of their mean size. Between gases, such shifts were within about 5% of those of PySCF with all electrons, though each metal had only two or three gases. No larger cell was tried, and no second code has repeated a film.", "lab_check": "Against hydroxyls' measured O 1s shifts in eight crystalline hydroxides and oxyhydroxides, r²SCAN's were 14% (0.16 eV) off on average, mostly too small, which passes our bar of 25%. LAK's and HSE06's were 12% off. In amorphous InGaZnO₄, ZnGa₂O₄ and ZnAl₂O₄, seven separations of O 1s from a metal's line, less the same in that metal's own oxide, were 92% (0.23 eV) off in r²SCAN, which misses that bar, though the sources themselves scatter by 0.1 to 0.3 eV. The shifts of metal–metal bonds in GaSe and InSe had the right sign and were 33% too small, but are too few for a test. No shift at a vacancy or a hydride was checked.", "series": "XPS shifts: oxygen vacancies in amorphous In–Zn oxide (In:Zn = 1:3)", "cell": {"name": "cell 2, site 141", "atoms_with_no_defect": "In18 Zn54 O81", "side_Å": 12.27, "film's_density_g/cm³": 6.03}, "charge": "+2", "metals_about_the_vacant_site_in_the_perfect_film": "In3Zn", "atoms_within_4_Å_of_the_defect_or_described_below,_by_their_numbers_in_this_cell,_xyz_in_Å": "the vacant site: 0.00 0.00 0.00; Zn 34: -0.03 -1.48 0.80; O 114: -1.12 -1.22 -0.95; O 86: 0.99 -0.25 1.88; In 6: 1.23 1.87 1.26; In 1: 0.33 -1.00 -2.45; In 15: -2.80 -0.36 0.09; O 111: 0.11 1.13 -2.71; O 120: 0.00 2.99 -0.15; O 121: -1.81 -1.86 1.64; O 94: 1.37 -2.75 0.43; O 125: 2.56 1.71 -0.51; Zn 49: 1.13 2.46 -1.76; O 115: -2.76 1.48 -0.93; O 99: 2.38 -1.14 -1.95; O 90: -0.40 1.81 2.74; Zn 44: 2.95 -0.40 2.06; Zn 39: -1.79 1.64 -2.74; Zn 70: 3.57 0.13 -0.89; Zn 18: 0.15 0.16 3.71; Zn 57: -1.99 3.17 -0.20; Zn 32: -2.35 1.58 2.65; Zn 25: -2.43 -2.84 -1.30", "about_this_form": ["The film doesn't go back once this defect is undone, so its changes include a lasting rearrangement."], "atoms": [{"line": "O 1s of atom 86", "is": "the most changed O within 4 Å", "neighbours_(and_how_many_O_each_metal_has)": "Zn at 1.93 Å (4 O), Zn at 1.98 Å (4 O), Zn at 2.05 Å (4 O), In at 2.22 Å (6 O)", "from_the_defect_Å": 2.14, "in_the_perfect_film": "Zn at 1.93 Å (4 O), Zn at 1.98 Å (4 O), Zn at 2.00 Å (5 O), Zn at 2.18 Å (5 O)", "moved_from_there_Å": 1.69, "initial-state_shift_in_r²SCAN_eV": 0.08, "of_which_the_change_from_the_perfect_film_eV": 0.44, "shift_with_the_hole_eV": {"r²SCAN": 0.07, "LAK": 0.09, "HSE06": 0.07}}, {"line": "Zn 2p of atom 18", "is": "the most changed metal within 4 Å", "neighbours": "O at 1.97, 1.99, 2.00 and 2.05 Å; nearest metal Zn at 2.96 Å", "from_the_defect_Å": 3.71, "in_the_perfect_film": "O at 1.97, 1.98, 2.00 and 2.01 Å; nearest metal Zn at 2.87 Å", "moved_from_there_Å": 0.24, "initial-state_shift_in_r²SCAN_eV": 0.19, "of_which_the_change_from_the_perfect_film_eV": 0.33, "shift_with_the_hole_eV": {"r²SCAN": 0.31, "LAK": 0.35, "HSE06": 0.31}}], "other_atoms_within_4_Å": {"columns": "the atom (and its neighbours), its distance from the defect in Å, its initial-state shift in r²SCAN, and the change in that from the perfect film, in eV", "rows": ["Zn 34 (4 O) 1.68 0.00 0.22", "O 114 (In2Zn2) 1.91 0.44 0.41", "In 6 (6 O) 2.57 0.18 0.29", "In 1 (5 O, was 6 O) 2.67 0.17 0.06", "In 15 (5 O) 2.82 0.34 0.12", "O 111 (In2Zn2) 2.94 -0.10 0.19", "O 120 (In2Zn2) 2.99 0.17 0.24", "O 121 (InZn4) 3.07 -0.04 0.10", "O 94 (InZn3, was InZn4) 3.10 -0.17 -0.29", "O 125 (In2Zn2) 3.12 0.36 0.27", "Zn 49 (4 O) 3.23 0.16 0.13", "O 115 (InZn3) 3.27 0.14 0.17", "O 99 (In2Zn2) 3.28 -0.02 0.03", "O 90 (InZn3) 3.30 0.38 -0.22", "Zn 44 (4 O) 3.62 -0.23 -0.32", "Zn 39 (4 O) 3.65 -0.53 -0.03", "Zn 70 (4 O) 3.68 0.09 0.04", "Zn 57 (5 O) 3.75 -0.14 0.08", "Zn 32 (4 O) 3.87 0.12 0.03", "Zn 25 (4 O) 3.96 0.12 0.24"]}, "initial-state_shifts_in_r²SCAN_of_the_cell's_80_O": {"mean_change_from_the_perfect_film_of_the_10_within_4_Å_eV": 0.13, "greatest_eV": {"here": 0.55, "at_the_same_sites_in_the_perfect_film": 0.61}, "number_over_+0.8_eV": {"here": 0, "at_the_same_sites_in_the_perfect_film": 0}}, "rough_addition_to_the_shifts_beside_the_defect_if_it_were_alone,_with_no_background_or_free_carriers,_as_a_point_charge_in_the_film's_calculated_static_permittivity_eV": 0.41, "mean_seconds_for_one_hole_on_16_vCPUs,_with_the_last_two_starting_from_r²SCAN's_orbitals": {"the start in PBEsol": 194, "r²SCAN": 326, "LAK": 512, "HSE06": 1800}, "run_times": ["r²SCAN ground state, with core levels and field gradients, in VASP, 2 runs (152 to 153 atoms): 319 to 330 s each on 16 vCPUs (AMD EPYC, Intel Xeon).", "single points with a core hole in r²SCAN, then LAK, then HSE06, in VASP, 2 runs (152 atoms): 2,636 to 3,034 s each on 16 vCPUs (AMD EPYC, Intel Xeon).", "LAK ground state, with core levels and field gradients, in VASP (152 atoms): 604 s on 16 vCPUs (AMD EPYC).", "HSE06 ground state, with core levels and field gradients, in VASP (152 atoms): 1,615 s on 16 vCPUs (Intel Xeon)."]}